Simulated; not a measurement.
{"formula": "TiO2", "space_group": "I4_1/amd", "property": "core-level shift in X-ray photoemission", "of": {"line": "Ti 2p", "reference": "titanium, in space group 194"}, "method": {"name": "r²SCAN without spin–orbit coupling, with a core electron taken out of one atom in a supercell of 54 atoms, and the valence electrons relaxed (ΔSCF). Our own script subtracts the reference crystal's result", "program": "VASP 6.6.1, with our DFT code and pydefect 0.10.1 for a charged supercell's images", "known_error": "In our tests on 16 lines of oxides with a gap, 11 shifts were 0.4 to 1.5 eV above the measured ones, by 1.1 on average, and the others, which were Ti's and those of the narrow-gap Bi₂O₂Se, were up to 0.8 below them."}, "notes": ["The hole leaves the supercell charged. The screening part includes a correction of +0.41 eV for its periodic images, with the electrons' permittivity of 5.7 to 6.2 that our DFT code gives in r²SCAN.", "Counted from the valence band's top, as the known error's measurements of such crystals are too, a shift tells as much of that top as of the atom's charge. Counted from the Fermi level, as most spectra are, the line would lie higher by up to that top's real distance from the conduction band. The top is r²SCAN's, whose error differs between kinds of state, so a small shift between two crystals with unlike tops may be the functional's.", "A positive shift is a higher binding energy than the reference's. The initial-state part is from the level's depth in the ground state, and the screening part is positive where the hole is screened less well than in the reference. Satellites, vibrations and surfaces are left out.", "The level's depth is from the crystal's own cell, and the screening part from two runs of the supercell with the same settings, with the hole and without. There the hole's atom is a species of its own, and the others may have softer PAW files.", "The reference was calculated at its measured structure.", "The remaining notes are on the crystal's structure and ground state.", "The gap in r²SCAN is typically 20 to 30% too narrow, by our tests."], "structure": {"origin_choice": 2, "cell": {"a": 3.778, "c": 9.583}, "sites": [["Ti", "4a", 0, 0.75, 0.125], ["O", "8e", 0, 0.25, 0.0823]], "relaxed_in": "r²SCAN", "starting_structure": "a measured one from the Crystallography Open Database"}, "values": {"binding_energy_from_the_valence_band_top_eV": 455.35, "binding_energy_shift_eV": 1.55, "initial_state_part_eV": -0.19, "screening_part_eV": 1.74, "counted_from": "the valence band's top", "reference_counted_from": "the Fermi level"}, "ground_state": {"method": "r²SCAN", "program": "our DFT code", "energy_above_hull_meV_per_atom": 0, "magnetic_order": "none"}, "run_times": {"this_property": ["Our DFT code, r²SCAN DFPT permittivity and Born charges with their ground state (6 atoms, 243 k-points, 243-point k-mesh for the density and further k-points of its own for the field's response): 7 s on 4 vCPUs (AMD EPYC).", "pydefect, image-charge correction: 2 s on 4 vCPUs (AMD EPYC).", "Its runs, timed or not, include those on its reference."]}}